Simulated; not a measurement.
{"material": "amorphous SiO₂/largely crystalline HfO₂ with an oxide layer of 75% Ti and 25% Pm", "family": "dipole layers between amorphous silica and largely crystalline hafnia", "design": {"dopant": "Ti", "codopant": "Pm", "share": 25}, "added_cations_1e14_per_cm2": {"Pm": 1.81, "Ti": 5.44}, "method": "Learned potentials made this structure. NEP89 quenched the two films, and PET-MAD relaxed them, and then, with every mass set to 25 u, melted the middle of the stack at 5000 K, held it at 3200 K for 4.5 ps, cooled it to 1400 K in 9 ps and then to 100 K, and relaxed it. r²SCAN in our DFT code at 500 eV (PAW, Γ point, dipole correction) then relaxed it for up to 12 steps, towards 0.12 eV/Å. Atoms tagged 0 stayed where the potentials put them, and those tagged 2 moved as one body. The undoped stacks' and crystalline oxides' values were calculated beforehand in our DFT code, with the same PAW files. A threshold shift is the vacuum step of a blank, which is the same stack with a layer of HfO₂, less this stack's. The learned potential is poor for open 4f shells, so it melted La in place of Pm, and only the DFT relaxation tells the two apart. There Pm is trivalent, with its 4f electrons held in the core, so their levels are left out of the gap.", "check_against_measurements": "This method missed its check: for six elements, differences between mean shifts were 0.32 V off, where 0.25 was allowed and predicting no change gives 0.44. That supports a large change's direction, and not its size. The other quantities are unchecked. No measured shift was compared for Pm. Measured with Ti alone, in other stacks: about +0.25 V for 1 nm of its oxide (Maeng et al., Applied Physics Letters 96, 082905, 2010).", "limits": "There is no silicon channel, gate metal or fixed charge, and the layer was put at the interface by hand. The potentials have no explicit long-range electrostatics. PET-MAD's energies favour large dipoles more than r²SCAN's do, so it probably exaggerates differences between layers. The slab's free faces can set its gap. The melt's height is fixed by an assumed volume for each oxide, which the added thickness mostly repeats.", "note": "This is one small glass. Its step scatters from glass to glass by 0.6 to 1.2 V, depending on the layer, so only the mean of many is a prediction. A state's shares are as our DFT code divides it among the atoms, and another division would give other shares.", "caution": "Some of these results are doubtful; see the notes after them.", "zero_of_the_shifts": "The blank only adds HfO₂ to HfO₂, which should shift nothing, yet its vacuum step lies 0.26 ± 0.05 V from that of the stack with no layer, for an unknown cause. So the zero of these shifts is unsure by about that much, and those from the blank were mostly more negative than the measured ones. This layer's mean shift is negative from the blank and positive from the stack with no layer, so the calculation doesn't show which way it moves a threshold.", "threshold_shift_of_all_cells_V": {"mean": -0.133, "standard_error": 0.073, "cells": 127, "mean_from_the_stack_with_no_layer": 0.135}, "r2SCAN": {"vacuum_step_hafnia_less_silica_eV": -0.72, "slab_gap_eV": 3.333, "highest_filled_state_shares": {"O": 0.95, "Si": 0.02, "Hf": 0.01, "Pm": 0.0, "Ti": 0.02}, "lowest_empty_state_shares": {"O": 0.19, "Si": 0.01, "Hf": 0.02, "Pm": 0.01, "Ti": 0.78}, "threshold_shift_V": -1.176, "largest_force_left_eV_per_angstrom": 0.325, "dopants": {"Pm": {"effective_coordination_number": 5.49, "oxygen_bond_angstrom": 2.398, "share_of_its_oxygens_on_Si": 0.5, "share_of_its_oxygens_on_Hf": 0.5}, "Ti": {"effective_coordination_number": 4.46, "oxygen_bond_angstrom": 1.882, "share_of_its_oxygens_on_Si": 0.55, "share_of_its_oxygens_on_Hf": 0.45}}, "Si_O_Si_bridges": 39, "oxygens_on_one_Si": 17, "O_O_bonds": 0}, "structure_from_the_learned_potentials": {"cell_angstrom": [10.5, 10.5, 29.0], "elements": "O O O O Si Si O Si Si Si Si O O Si O O O O Si O O O Si O O O Si Si O Si Si Si Si O O O O Si O O O Si O Si O O O O Si O O O O O O Si Si O Si O O O O O Si O O O O Si O O Hf O O O O O O O O O O O O O O Hf O Hf O Hf O O Hf O O O O O Hf Hf O Hf O O O O O Hf O Hf Hf Hf O Hf O Hf O Hf O O O O O O Hf Hf Hf O Hf O O O Hf Hf Hf O O O O Hf Hf O Pm O O Ti O O O O Ti O Ti Ti O O O Pm O O O Ti Ti O O", "tags": "11100110101111110100100100100100010101110111101110000011010011101010010111211112112221122211221212112121222222211222121212121112221211212112111211111111111111111111111", "positions_angstrom": [[1.616, 2.86, 9.997], [7.482, 0.437, 14.169], [2.611, 4.889, 13.567], [1.158, 9.436, 7.281], [10.282, 9.322, 8.087], [6.332, 4.884, 13.114], [2.124, 0.756, 14.129], [3.871, 9.848, 6.595], [2.063, 1.869, 11.215], [7.702, 5.45, 6.546], [3.884, 0.187, 9.486], [5.004, 5.854, 12.993], [1.222, 5.13, 11.316], [8.24, 7.855, 15.311], [6.726, 8.873, 11.847], [0.721, 1.288, 11.916], [6.388, 6.367, 6.347], [9.977, 0.641, 14.063], [8.786, 3.986, 8.94], [4.925, 8.612, 6.425], [10.226, 4.583, 9.271], [4.45, 1.598, 8.916], [5.206, 7.167, 7.108], [8.948, 10.373, 11.771], [5.641, 7.363, 8.673], [8.546, 9.056, 5.507], [3.68, 6.065, 13.918], [4.771, 2.083, 7.403], [7.656, 3.997, 5.812], [1.23, 4.408, 9.857], [1.164, 9.407, 5.669], [3.706, 4.853, 8.003], [9.131, 0.048, 5.91], [4.928, 4.915, 9.163], [3.899, 6.18, 7.068], [7.974, 3.372, 10.187], [9.299, 10.493, 7.54], [7.264, 2.607, 11.451], [4.997, 9.853, 10.27], [0.316, 6.268, 13.642], [9.624, 7.906, 7.626], [10.05, 9.264, 11.267], [0.711, 9.334, 12.472], [8.658, 0.783, 13.09], [2.812, 7.427, 13.888], [0.422, 7.996, 5.261], [2.692, 0.559, 10.48], [6.83, 6.24, 10.808], [5.939, 6.088, 9.584], [3.931, 3.467, 7.171], [6.352, 2.299, 7.271], [4.395, 0.877, 6.36], [0.125, 0.099, 5.203], [2.744, 9.601, 5.41], [1.643, 2.676, 16.016], [0.867, 0.314, 13.219], [9.46, 7.758, 5.991], [9.335, 7.806, 11.222], [7.792, 2.586, 6.617], [8.871, 6.288, 5.771], [6.619, 1.15, 11.165], [8.406, 2.329, 12.599], [0.499, 3.673, 13.639], [8.246, 1.367, 5.628], [5.841, 10.228, 11.611], [8.867, 2.793, 7.829], [2.874, 2.6, 12.365], [2.251, 5.004, 8.702], [7.91, 5.144, 8.152], [1.081, 5.026, 12.944], [3.472, 9.816, 8.183], [10.498, 9.491, 9.697], [1.873, 2.446, 17.994], [8.852, 6.47, 15.854], [1.471, 9.461, 23.794], [5.565, 6.142, 19.863], [8.531, 0.563, 18.103], [8.404, 2.267, 16.229], [6.199, 3.679, 12.032], [6.714, 5.963, 23.796], [3.056, 9.493, 20.092], [3.425, 2.466, 20.013], [1.786, 7.711, 21.977], [9.529, 9.466, 23.744], [9.526, 5.97, 23.751], [4.941, 0.032, 12.885], [3.341, 4.243, 17.964], [5.566, 0.714, 23.365], [4.316, 4.221, 21.784], [8.158, 5.967, 22.275], [3.27, 0.632, 17.901], [4.302, 7.772, 19.644], [4.316, 0.714, 21.779], [7.042, 4.216, 21.981], [7.086, 5.859, 18.568], [7.041, 0.715, 21.98], [0.709, 4.143, 18.032], [4.272, 5.973, 23.742], [5.773, 2.709, 16.843], [8.497, 4.33, 18.038], [5.57, 4.215, 23.368], [4.342, 0.601, 19.676], [7.04, 7.715, 21.983], [4.448, 4.325, 19.7], [1.789, 0.714, 21.977], [9.568, 0.715, 21.79], [9.528, 2.465, 23.746], [6.715, 9.465, 23.797], [1.787, 4.217, 21.971], [2.904, 9.463, 22.261], [4.273, 9.466, 23.734], [9.927, 0.696, 19.556], [1.878, 9.544, 17.745], [0.324, 0.713, 23.372], [9.567, 4.217, 21.792], [5.566, 7.714, 23.369], [5.965, 5.505, 16.98], [0.324, 4.214, 23.372], [4.105, 8.903, 15.953], [0.321, 7.712, 23.375], [1.459, 6.209, 16.203], [1.47, 5.96, 23.795], [0.384, 9.182, 19.169], [1.471, 2.467, 23.788], [3.983, 2.953, 14.92], [0.57, 2.417, 19.764], [7.382, 2.456, 18.119], [2.907, 5.965, 22.263], [8.156, 9.465, 22.273], [4.273, 2.466, 23.733], [9.844, 4.167, 19.588], [6.715, 2.465, 23.792], [8.454, 9.548, 20.17], [5.58, 9.374, 19.979], [8.158, 2.465, 22.271], [9.605, 7.716, 19.717], [2.905, 2.466, 22.259], [6.262, 3.854, 19.176], [8.55, 2.448, 19.982], [9.569, 7.712, 21.791], [8.097, 7.702, 18.414], [1.941, 5.794, 18.127], [7.016, 9.573, 18.574], [4.316, 7.713, 21.781], [9.085, 4.36, 15.145], [6.476, 4.188, 14.599], [6.593, 7.842, 15.357], [8.196, 0.394, 15.954], [0.373, 6.189, 19.369], [6.148, 1.054, 19.019], [1.2, 8.904, 15.986], [7.725, 5.706, 13.081], [5.096, 7.488, 16.265], [5.623, 7.953, 17.999], [2.284, 2.748, 14.283], [1.259, 7.403, 14.925], [8.577, 8.115, 13.742], [6.584, 10.46, 16.65], [8.84, 9.157, 16.093], [4.772, 0.445, 15.012], [2.846, 7.688, 18.143], [3.064, 5.925, 20.071], [8.473, 5.858, 20.198], [7.849, 7.474, 12.203], [5.182, 4.086, 15.947], [0.718, 0.767, 17.895], [4.178, 5.904, 15.451]]}, "structure_after_r2SCAN": {"cell_angstrom": [10.5, 10.5, 29.0], "elements": "O O O O Si Si O Si Si Si Si O O Si O O O O Si O O O Si O O O Si Si O Si Si Si Si O O O O Si O O O Si O Si O O O O Si O O O O O O Si Si O Si O O O O O Si O O O O Si O O Hf O O O O O O O O O O O O O O Hf O Hf O Hf O O Hf O O O O O Hf Hf O Hf O O O O O Hf O Hf Hf Hf O Hf O Hf O Hf O O O O O O Hf Hf Hf O Hf O O O Hf Hf Hf O O O O Hf Hf O Pm O O Ti O O O O Ti O Ti Ti O O O Pm O O O Ti Ti O O", "tags": "11100110101111110100100100100100010101110111101110000011010011101010010111211112112221122211221212112121222222211222121212121112221211212112111211111111111111111111111", "positions_angstrom": [[1.505, 2.796, 9.884], [7.6, 0.325, 13.955], [2.727, 4.809, 13.503], [1.158, 9.436, 7.281], [10.282, 9.322, 8.087], [6.466, 4.751, 13.046], [2.26, 0.702, 13.963], [3.871, 9.848, 6.595], [2.033, 1.833, 11.093], [7.702, 5.45, 6.546], [3.912, 0.169, 9.48], [5.155, 5.73, 12.88], [1.313, 5.081, 11.266], [8.124, 7.657, 15.153], [6.827, 8.759, 11.738], [0.737, 1.233, 11.869], [6.388, 6.367, 6.347], [10.056, 0.472, 13.965], [8.786, 3.986, 8.94], [4.925, 8.612, 6.425], [10.209, 4.617, 9.269], [4.45, 1.598, 8.916], [5.206, 7.167, 7.108], [9.058, 10.25, 11.65], [5.641, 7.363, 8.673], [8.546, 9.056, 5.507], [3.842, 5.959, 13.804], [4.771, 2.083, 7.403], [7.656, 3.997, 5.812], [1.22, 4.376, 9.815], [1.164, 9.407, 5.669], [3.706, 4.853, 8.003], [9.131, 0.048, 5.91], [4.938, 4.91, 9.144], [3.899, 6.18, 7.068], [7.971, 3.342, 10.153], [9.299, 10.493, 7.54], [7.336, 2.503, 11.394], [5.028, 9.831, 10.251], [0.436, 6.239, 13.537], [9.624, 7.906, 7.626], [10.166, 9.142, 11.207], [0.832, 9.24, 12.398], [8.778, 0.705, 12.913], [3.051, 7.362, 13.706], [0.422, 7.996, 5.261], [2.67, 0.505, 10.419], [6.936, 6.149, 10.711], [5.975, 6.064, 9.535], [3.931, 3.467, 7.171], [6.352, 2.299, 7.271], [4.395, 0.877, 6.36], [0.125, 0.099, 5.203], [2.744, 9.601, 5.41], [1.99, 2.611, 15.798], [0.99, 0.228, 13.131], [9.46, 7.758, 5.991], [9.461, 7.684, 11.14], [7.792, 2.586, 6.617], [8.871, 6.288, 5.771], [6.761, 1.022, 11.111], [8.556, 2.266, 12.481], [0.542, 3.634, 13.553], [8.246, 1.367, 5.628], [5.927, 10.127, 11.582], [8.867, 2.793, 7.829], [2.913, 2.61, 12.152], [2.251, 5.004, 8.702], [7.91, 5.144, 8.152], [1.181, 4.956, 12.89], [3.472, 9.816, 8.183], [10.594, 9.442, 9.665], [2.456, 2.333, 17.761], [8.463, 6.234, 15.882], [2.121, 9.353, 23.347], [6.266, 6.093, 19.449], [9.146, 0.475, 17.619], [8.673, 2.188, 15.78], [6.245, 3.501, 12.032], [7.364, 5.854, 23.35], [3.692, 9.382, 19.595], [4.056, 2.389, 19.586], [2.436, 7.602, 21.53], [10.179, 9.358, 23.297], [10.175, 5.862, 23.304], [5.078, -0.045, 12.871], [3.872, 4.064, 17.514], [6.216, 0.605, 22.918], [4.966, 4.112, 21.337], [8.808, 5.858, 21.828], [3.897, 0.649, 17.475], [4.982, 7.652, 19.221], [4.966, 0.605, 21.332], [7.692, 4.107, 21.534], [7.755, 5.741, 18.012], [7.69, 0.606, 21.534], [1.31, 4.043, 17.755], [4.922, 5.865, 23.295], [6.091, 2.567, 16.658], [9.088, 4.179, 17.509], [6.22, 4.106, 22.921], [4.97, 0.505, 19.249], [7.69, 7.607, 21.536], [5.134, 4.288, 19.216], [2.439, 0.605, 21.53], [10.218, 0.606, 21.344], [10.178, 2.356, 23.298], [7.365, 9.357, 23.35], [2.436, 4.109, 21.524], [3.554, 9.354, 21.814], [4.923, 9.357, 23.287], [10.535, 0.545, 19.118], [2.533, 9.485, 17.255], [0.973, 0.604, 22.925], [10.217, 4.109, 21.345], [6.216, 7.606, 22.922], [6.049, 5.301, 16.992], [0.974, 4.105, 22.925], [4.199, 9.148, 15.792], [0.971, 7.603, 22.928], [1.618, 6.294, 16.009], [2.12, 5.851, 23.348], [1.018, 9.025, 18.722], [2.121, 2.358, 23.341], [4.295, 2.788, 14.673], [1.176, 2.266, 19.426], [7.881, 2.323, 17.763], [3.556, 5.856, 21.816], [8.806, 9.356, 21.826], [4.923, 2.357, 23.286], [10.393, 4.043, 19.176], [7.364, 2.356, 23.345], [9.112, 9.485, 19.735], [6.226, 9.248, 19.578], [8.808, 2.356, 21.824], [10.243, 7.616, 19.304], [3.555, 2.358, 21.812], [6.976, 3.754, 18.89], [9.173, 2.324, 19.531], [10.218, 7.603, 21.344], [8.618, 7.597, 18.175], [2.489, 5.69, 17.737], [7.64, 9.451, 18.151], [4.965, 7.605, 21.334], [9.137, 4.243, 14.839], [6.66, 4.154, 14.552], [6.489, 7.752, 14.957], [8.59, 0.299, 15.628], [1.017, 6.105, 19.023], [6.824, 0.944, 18.79], [1.43, 8.952, 15.652], [7.894, 5.512, 12.905], [5.056, 7.59, 16.067], [6.154, 7.987, 17.5], [2.553, 2.65, 14.11], [1.452, 7.437, 14.674], [8.692, 7.871, 13.652], [6.965, 10.569, 16.41], [8.778, 8.895, 15.983], [5.208, 0.593, 14.954], [3.579, 7.511, 17.609], [3.714, 5.826, 19.608], [9.093, 5.688, 19.721], [7.946, 7.341, 12.071], [5.33, 3.971, 15.94], [1.361, 0.636, 17.535], [4.323, 5.842, 15.344]]}, "notes_on_the_results": {"known_limit": "Where our DFT code holds a lanthanide's 4f shell in the core, it uses pslibrary's PAW files with an added f projector. That projector was set by agreement with VASP, so a repeat in VASP isn't wholly independent. "}, "run_times": ["melt and quench of 2 cells with the learned potential PET-MAD, 64 runs (167 atoms): 2,032 to 8,424 s each on 4 vCPUs (AMD EPYC, Intel Xeon).", "r²SCAN relaxation in our DFT code, 128 runs (167 atoms): 123 to 1,285 s each on 16 vCPUs (AMD EPYC, Intel Xeon).", "HSE06 single point in our DFT code, 4 runs (167 atoms): 502 to 1,219 s each on 16 vCPUs (AMD EPYC, Intel Xeon)."]}